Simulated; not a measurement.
{"material": "PbZr₀.₂₅Sn₀.₇₅O₃/YInO₃ on PbZr₀.₂₅Sn₀.₇₅O₃(001)", "family": "junctions of perovskite oxides", "design": {"substrate": "PbZr0.25Sn0.75O3", "face": "001", "first": "PbZr0.25Sn0.75O3", "second": "YInO3"}, "junction": "PbZr₀.₂₅Sn₀.₇₅O₃/YInO₃ on PbZr₀.₂₅Sn₀.₇₅O₃(001)", "structure": "perovskite", "substrate": "PbZr₀.₂₅Sn₀.₇₅O₃", "face": "(001)", "method": {"program": "dft", "version": "0.2.0 for most permittivities and relaxations of superlattices", "settings": "PAW at 520 eV. Each layer is relaxed in r²SCAN as a strained bulk crystal. Its band edges are those of a dielectric-dependent hybrid, which is PBE0 with its share of exact exchange set once to the inverse of the layer's electronic permittivity in r²SCAN. r²SCAN adds the shifts from a finer k-mesh and from spin–orbit coupling. The potentials at the atoms of an r²SCAN superlattice line up the two layers, whose middles are held while the interfaces relax, and the barriers are the mean of its two interfaces'."}, "check_against_measurements": {"summary": "The barrier for holes was compared with five measured junctions (Schafranek et al., 2011; Treske et al., 2015; Baniecki et al., 2017; Kim et al., 2019; Hoffmann et al., 2026), which are too few for a verdict. Two of the five are photoemission values that their authors think 0.3 and 0.4 eV too small, and two more junctions were left out since laboratories disagree. Its mean error was 0.58 eV in a value, more than the measured values' mean size of 0.34 eV, and 0.43 eV in a change between two junctions, which beats predicting no change (0.73 eV) only through one of the five. Two barriers calculated as 1.1 eV were measured as 0.16 and 0.30 eV, and one calculated as −0.54 eV as 0.15 eV. HSE06, which hadn't been chosen beforehand, did better on the same five, with 0.37 eV in a value and 0.16 eV in a change. The barrier for electrons did worse than predicting no change, with a mean error of 1.2 eV on six junctions, whose values were derived from valence offsets and gaps, or from tunnelling fits that their authors call underestimates (Kim et al., 2017 and 2019; Cho et al., 2021). Alloys and the gaps are unchecked.", "properties": {"barrier for holes": {"bar": "missed, with too few cases, an error in a change of 0.43 eV, against a bar of 0.35 and 0.73 for predicting no change, and an error in a value of 0.58 eV, against a bar of 0.17", "least_change_taken_as_resolved": "0.75 eV"}}, "failed": {"barrier for electrons": "an error in a change of 0.83 eV, against a bar of 0.13 and 0.27 for predicting no change"}}, "warnings": "An alloy is one small ordered cell, the interfaces are undoped, and the atoms don't vibrate. Whether a layer could be grown, or would relax its strain, separate or take another structure, is untested. Each bulk layer keeps a centre of inversion, so a ferroelectric is calculated unpolarised. The superlattice's free planes can polarise. In five junctions with a titanate, barring their moves in the plane changed the r²SCAN line-up by up to 0.05 eV. Relaxed in the DFT code's r²SCAN, eleven alloys' lattice constants lay from 0.1% below to 0.8% above the interpolated ones, so an alloy's strains can be out by that much. Two B cations in equal amounts are in rock-salt order, whose gap may be far from a random alloy's. The layers share an AO plane at one interface and a BO₂ plane at the other, and the barriers are the mean of the two. Those planes leave no charge even where the cations' valences differ, so any electron gas is left out.", "definitions": "The barrier for electrons is the second layer's conduction edge less the first's, and that for holes is the first's valence edge less the second's. Of the four methods, the last is the result, and the only one that the check against measurements speaks of. The substrate only sets the lattice in the plane. Strain is positive under tension, against a lattice that in an alloy is interpolated linearly between calculated ones.", "barriers_from_the_first_layer_into_the_second_eV": {"r²SCAN": {"electrons": 0.01, "holes": 0.097}, "HSE06": {"electrons": 0.003, "holes": 0.235}, "dielectric-dependent hybrid": {"electrons": 0.147, "holes": 0.509}, "that hybrid with spin–orbit coupling": {"electrons": 0.393, "holes": 0.493}}, "calculated_alignment": "straddling (type I)", "layers": [{"material": "PbZr₀.₂₅Sn₀.₇₅O₃", "is_an_ordered_model_of_an_alloy": true, "strains_along_the_cell_vectors_in_the_plane_percent": [0.0, 0.0], "principal_strains_in_the_plane_percent": [0.0, 0.0], "strain_along_the_growth_percent": -0.15, "mean_bonds_A": {"Zr–O": 2.092, "Sn–O": 2.068}, "mean_B_O_B_angles_degrees": {"in the plane": 160.4, "across the plane": 159.6}, "electronic_permittivity_r2scan": 5.63, "share_of_exact_exchange": 0.178, "orbitals_of_the_edges_r2scan": {"valence": {"O 2p": 0.768, "Pb 6s": 0.219}, "conduction": {"O 2s": 0.156, "O 2p": 0.237, "Zr 4d": 0.027, "Sn 5s": 0.247, "Pb 6s": 0.013, "Pb 6p": 0.317}}, "gap_eV": {"r²SCAN": 3.164, "HSE06": 3.862, "dielectric-dependent hybrid": 4.02, "that hybrid with spin–orbit coupling": 3.789}, "structure_before_relaxing_A": {"symbols": ["O", "O", "O", "O", "O", "O", "O", "O", "O", "O", "O", "O", "Zr", "Sn", "Sn", "Sn", "Pb", "Pb", "Pb", "Pb"], "cell": [[5.781, 0.0, 0.0], [0.0, 5.781, 0.0], [0.0, 0.0, 8.175]], "positions": [[1.300725, 1.589775, -0.204389], [4.191225, 1.300725, 0.204389], [1.589775, 4.480275, -0.204389], [4.480275, 4.191225, 0.204389], [0.28903, 0.0, 2.04375], [2.60147, 2.8905, 2.04375], [1.300725, 1.589775, 4.291889], [4.191225, 1.300725, 3.883111], [1.589775, 4.480275, 4.291889], [4.480275, 4.191225, 3.883111], [-0.28903, 0.0, 6.13125], [3.17953, 2.8905, 6.13125], [0.0, 0.0, 0.0], [2.8905, 2.8905, 0.0], [0.0, 0.0, 4.0875], [2.8905, 2.8905, 4.0875], [2.8905, 0.0, 2.04375], [0.0, 2.8905, 2.04375], [2.8905, 0.0, 6.13125], [0.0, 2.8905, 6.13125]]}, "structure_after_relaxing_A": {"symbols": ["O", "O", "O", "O", "O", "O", "O", "O", "O", "O", "O", "O", "Zr", "Sn", "Sn", "Sn", "Pb", "Pb", "Pb", "Pb"], "cell": [[5.781, 0.0, 0.0], [0.0, 5.781, 0.0], [-0.004229, 0.02004, 8.162433]], "positions": [[1.322289, 1.609716, 7.894607], [4.182567, 1.321079, 0.269578], [1.594204, 4.479961, 7.892855], [4.454482, 4.191324, 0.267826], [0.338523, 0.023954, 2.068426], [2.499179, 2.953957, 2.05636], [1.27629, 1.623395, 4.369636], [4.162494, 1.290818, 3.782152], [1.614277, 4.510223, 4.380281], [4.500481, 4.177646, 3.792797], [5.438248, -0.003913, 6.094008], [3.277592, 2.847083, 6.106073], [0.0, 0.0, -0.0], [2.8905, 2.8905, -0.0], [-0.002114, 0.01002, 4.081217], [2.888386, 2.90052, 4.081217], [2.934814, -0.08079, 2.049847], [-0.03885, 2.828972, 2.05592], [2.841958, 0.10083, 6.112586], [0.034621, 2.972068, 6.106514]]}}, {"material": "YInO₃", "is_an_ordered_model_of_an_alloy": false, "strains_along_the_cell_vectors_in_the_plane_percent": [1.85, 1.85], "principal_strains_in_the_plane_percent": [1.85, 1.85], "strain_along_the_growth_percent": -1.74, "mean_bonds_A": {"In–O": 2.177}, "mean_B_O_B_angles_degrees": {"in the plane": 139.1, "across the plane": 130.7}, "electronic_permittivity_r2scan": 4.28, "share_of_exact_exchange": 0.234, "orbitals_of_the_edges_r2scan": {"valence": {"O 2p": 0.951, "In 4d": 0.046}, "conduction": {"O 2s": 0.259, "O 2p": 0.143, "In 5s": 0.336, "Y 4s": 0.01, "Y 5s": 0.247}}, "gap_eV": {"r²SCAN": 3.272, "HSE06": 4.1, "dielectric-dependent hybrid": 4.676, "that hybrid with spin–orbit coupling": 4.675}, "structure_before_relaxing_A": {"symbols": ["O", "O", "O", "O", "O", "O", "O", "O", "O", "O", "O", "O", "In", "In", "In", "In", "Y", "Y", "Y", "Y"], "cell": [[5.781, 0.0, 0.0], [0.0, 5.781, 0.0], [0.0, 0.0, 7.939203]], "positions": [[1.300725, 1.589775, -0.198482], [4.191225, 1.300725, 0.198482], [1.589775, 4.480275, -0.198482], [4.480275, 4.191225, 0.198482], [0.289047, 0.0, 1.984801], [2.601453, 2.8905, 1.984801], [1.300725, 1.589775, 4.168084], [4.191225, 1.300725, 3.77112], [1.589775, 4.480275, 4.168084], [4.480275, 4.191225, 3.77112], [-0.289047, 0.0, 5.954402], [3.179547, 2.8905, 5.954402], [0.0, 0.0, 0.0], [2.8905, 2.8905, 0.0], [0.0, 0.0, 3.969602], [2.8905, 2.8905, 3.969602], [2.8905, 0.0, 1.984801], [0.0, 2.8905, 1.984801], [2.8905, 0.0, 5.954402], [0.0, 2.8905, 5.954402]]}, "structure_after_relaxing_A": {"symbols": ["O", "O", "O", "O", "O", "O", "O", "O", "O", "O", "O", "O", "In", "In", "In", "In", "Y", "Y", "Y", "Y"], "cell": [[5.781, 0.0, 0.0], [0.0, 5.781, 0.0], [0.0, 0.0, 7.887345]], "positions": [[1.058234, 1.832673, 7.358681], [3.948734, 1.057827, 0.528664], [1.832266, 4.723173, 7.358681], [4.722766, 3.948327, 0.528664], [0.804907, 0.412309, 1.971836], [2.085593, 3.302809, 1.971836], [1.058234, 1.832673, 4.472336], [3.948734, 1.057827, 3.415009], [1.832266, 4.723173, 4.472336], [4.722766, 3.948327, 3.415009], [4.976093, -0.412309, 5.915509], [3.695407, 2.478191, 5.915509], [-0.0, -0.0, 0.0], [2.8905, 2.8905, 0.0], [0.0, -0.0, 3.943672], [2.8905, 2.8905, 3.943672], [2.941579, -0.324171, 1.971836], [-0.051079, 2.566329, 1.971836], [2.839421, 0.324171, 5.915509], [0.051079, 3.214671, 5.915509]]}}], "superlattice": {"thicknesses_A": {"PbZr₀.₂₅Sn₀.₇₅O₃": 22.4, "YInO₃": 25.6}, "atoms_held": [1, 3, 6, 8, 11, 14, 17, 20, 23, 26, 29, 31, 34, 36, 39, 42, 45, 48, 51, 53, 56, 59, 63, 66, 70, 73, 76, 79, 82, 85, 89, 92, 95, 98, 102, 105, 108, 111, 115, 118], "structure_before_relaxing_A": {"symbols": ["O", "O", "O", "O", "O", "O", "O", "O", "O", "O", "O", "O", "O", "O", "O", "O", "O", "O", "O", "O", "O", "O", "O", "O", "O", "O", "O", "O", "O", "O", "O", "O", "O", "Zr", "Zr", "Zr", "Sn", "Sn", "Sn", "Sn", "Sn", "Sn", "Sn", "Sn", "Pb", "Pb", "Pb", "Pb", "Pb", "Pb", "Pb", "Pb", "Pb", "Pb", "Pb", "O", "O", "O", "O", "O", "O", "O", "O", "O", "O", "O", "O", "O", "O", "O", "O", "O", "O", "O", "O", "O", "O", "O", "O", "O", "O", "O", "O", "O", "O", "O", "O", "O", "O", "O", "O", "O", "O", "O", "In", "In", "In", "In", "In", "In", "In", "In", "In", "In", "In", "In", "In", "Y", "Y", "Y", "Y", "Y", "Y", "Y", "Y", "Y", "Y", "Y", "Y", "Y"], "cell": [[5.781, 0.0, 0.0], [0.0, 5.781, 0.0], [-0.01163, 0.05511, 48.080562]], "positions": [[1.314888, 1.644786, 47.812736], [1.322289, 1.609716, 7.894607], [1.31806, 1.629756, 16.05704], [4.178338, 1.341119, 8.432011], [4.174109, 1.361159, 16.594444], [1.586803, 4.515031, 47.810984], [1.594204, 4.479961, 7.892855], [1.589975, 4.500001, 16.055288], [4.450253, 4.211364, 8.430259], [4.446024, 4.231404, 16.592692], [0.338523, 0.023954, 2.068426], [0.334294, 0.043994, 10.230859], [0.330065, 0.064034, 18.393292], [2.499179, 2.953957, 2.05636], [2.49495, 2.973997, 10.218793], [2.490721, 2.994037, 18.381226], [1.27629, 1.623395, 4.369636], [1.272061, 1.643435, 12.532069], [1.267832, 1.663475, 20.694502], [4.162494, 1.290818, 3.782152], [4.158265, 1.310858, 11.944585], [4.154036, 1.330898, 20.107018], [1.614277, 4.510223, 4.380281], [1.610048, 4.530263, 12.542714], [1.605819, 4.550303, 20.705147], [4.500481, 4.177646, 3.792797], [4.496252, 4.197686, 11.95523], [4.492023, 4.217726, 20.117663], [5.438248, 5.777087, 6.094008], [5.434019, 5.797127, 14.256441], [3.277592, 2.847083, 6.106073], [3.273363, 2.867123, 14.268506], [3.269134, 2.887163, 22.430939], [-0.0, -0.0, -0.0], [5.776771, 0.02004, 8.162433], [5.772542, 0.04008, 16.324866], [2.886271, 2.91054, 8.162433], [2.882042, 2.93058, 16.324866], [5.778886, 0.01002, 4.081217], [5.774657, 0.03006, 12.24365], [5.770428, 0.0501, 20.406083], [2.888386, 2.90052, 4.081217], [2.884157, 2.92056, 12.24365], [2.879928, 2.9406, 20.406083], [2.934814, 5.70021, 2.049847], [2.930585, 5.72025, 10.21228], [2.926356, 5.74029, 18.374713], [5.74215, 2.828972, 2.05592], [5.737921, 2.849012, 10.218353], [5.733692, 2.869052, 18.380786], [2.841958, 0.10083, 6.112586], [2.837729, 0.12087, 14.275019], [0.034621, 2.972068, 6.106514], [0.030392, 2.992108, 14.268947], [0.026163, 3.012148, 22.43138], [1.046604, 1.887783, 23.889863], [1.046604, 1.887783, 31.777208], [1.046604, 1.887783, 39.664553], [3.937104, 1.112937, 24.947191], [3.937104, 1.112937, 32.834536], [3.937104, 1.112937, 40.721881], [3.948734, 1.057827, 0.528664], [1.820636, 4.778283, 23.889863], [1.820636, 4.778283, 31.777208], [1.820636, 4.778283, 39.664553], [4.711136, 4.003437, 24.947191], [4.711136, 4.003437, 32.834536], [4.711136, 4.003437, 40.721881], [4.722766, 3.948327, 0.528664], [0.793277, 0.467419, 26.390363], [0.793277, 0.467419, 34.277708], [0.793277, 0.467419, 42.165053], [2.073963, 3.357919, 26.390363], [2.073963, 3.357919, 34.277708], [2.073963, 3.357919, 42.165053], [1.046604, 1.887783, 28.890863], [1.046604, 1.887783, 36.778208], [1.046604, 1.887783, 44.665553], [3.937104, 1.112937, 27.833536], [3.937104, 1.112937, 35.720881], [3.937104, 1.112937, 43.608226], [1.820636, 4.778283, 28.890863], [1.820636, 4.778283, 36.778208], [1.820636, 4.778283, 44.665553], [4.711136, 4.003437, 27.833536], [4.711136, 4.003437, 35.720881], [4.711136, 4.003437, 43.608226], [4.964463, 5.423801, 22.446691], [4.964463, 5.423801, 30.334036], [4.964463, 5.423801, 38.221381], [4.964463, 5.423801, 46.108726], [3.683777, 2.533301, 30.334036], [3.683777, 2.533301, 38.221381], [3.683777, 2.533301, 46.108726], [5.76937, 0.05511, 24.418527], [5.76937, 0.05511, 32.305872], [5.76937, 0.05511, 40.193217], [2.87887, 2.94561, 24.418527], [2.87887, 2.94561, 32.305872], [2.87887, 2.94561, 40.193217], [2.8905, 2.8905, 0.0], [5.76937, 0.05511, 28.362199], [5.76937, 0.05511, 36.249544], [5.76937, 0.05511, 44.136889], [2.87887, 2.94561, 28.362199], [2.87887, 2.94561, 36.249544], [2.87887, 2.94561, 44.136889], [2.929949, 5.511939, 26.390363], [2.929949, 5.511939, 34.277708], [2.929949, 5.511939, 42.165053], [5.718291, 2.621439, 26.390363], [5.718291, 2.621439, 34.277708], [5.718291, 2.621439, 42.165053], [2.827791, 0.379281, 22.446691], [2.827791, 0.379281, 30.334036], [2.827791, 0.379281, 38.221381], [2.827791, 0.379281, 46.108726], [0.039449, 3.269781, 30.334036], [0.039449, 3.269781, 38.221381], [0.039449, 3.269781, 46.108726]]}, "structure_after_relaxing_A": {"symbols": ["O", "O", "O", "O", "O", "O", "O", "O", "O", "O", "O", "O", "O", "O", "O", "O", "O", "O", "O", "O", "O", "O", "O", "O", "O", "O", "O", "O", "O", "O", "O", "O", "O", "Zr", "Zr", "Zr", "Sn", "Sn", "Sn", "Sn", "Sn", "Sn", "Sn", "Sn", "Pb", "Pb", "Pb", "Pb", "Pb", "Pb", "Pb", "Pb", "Pb", "Pb", "Pb", "O", "O", "O", "O", "O", "O", "O", "O", "O", "O", "O", "O", "O", "O", "O", "O", "O", "O", "O", "O", "O", "O", "O", "O", "O", "O", "O", "O", "O", "O", "O", "O", "O", "O", "O", "O", "O", "O", "O", "In", "In", "In", "In", "In", "In", "In", "In", "In", "In", "In", "In", "In", "Y", "Y", "Y", "Y", "Y", "Y", "Y", "Y", "Y", "Y", "Y", "Y", "Y"], "cell": [[5.781, 0.0, 0.0], [0.0, 5.781, 0.0], [-0.01163, 0.05511, 48.080562]], "positions": [[1.152546, 1.68206, 47.532292], [1.322289, 1.609716, 7.894607], [1.351824, 1.600513, 16.04502], [4.178338, 1.341119, 8.432011], [4.208564, 1.397738, 16.602322], [1.648371, 4.638755, 47.438346], [1.594204, 4.479961, 7.892855], [1.557702, 4.467898, 16.031138], [4.450253, 4.211364, 8.430259], [4.433283, 4.247938, 16.592427], [0.27745, -0.085224, 2.044355], [0.334294, 0.043994, 10.230859], [0.363652, 0.0604, 18.401981], [2.546042, 2.69056, 2.073202], [2.49495, 2.973997, 10.218793], [2.462599, 2.982699, 18.388114], [1.376955, 1.499057, 4.417126], [1.272061, 1.643435, 12.532069], [1.337502, 1.619533, 20.804608], [4.20624, 1.310379, 3.821423], [4.158265, 1.310858, 11.944585], [4.138213, 1.316785, 20.036314], [1.508671, 4.396214, 4.401164], [1.610048, 4.530263, 12.542714], [1.760946, 4.699142, 20.834457], [4.473017, 4.184977, 3.827244], [4.496252, 4.197686, 11.95523], [4.532257, 4.217139, 19.993687], [5.438764, 5.732064, 6.104351], [5.434019, 5.797127, 14.256441], [3.27083, 2.790162, 6.114929], [3.273363, 2.867123, 14.268506], [3.41128, 2.653376, 22.329807], [-0.045475, 0.017526, -0.026464], [5.776771, 0.02004, 8.162433], [5.785663, 0.040987, 16.328969], [2.886271, 2.91054, 8.162433], [2.877475, 2.938772, 16.3217], [5.777109, 0.007792, 4.091745], [5.774657, 0.03006, 12.24365], [5.769255, 0.053596, 20.417883], [2.883142, 2.919173, 4.097712], [2.884157, 2.92056, 12.24365], [2.909744, 2.997249, 20.384616], [2.904632, 5.994426, 2.125059], [2.930585, 5.72025, 10.21228], [2.944107, 5.797761, 18.379285], [5.74815, 2.985969, 2.109943], [5.737921, 2.849012, 10.218353], [5.698089, 2.878205, 18.317102], [2.833778, 0.169504, 6.1218], [2.837729, 0.12087, 14.275019], [0.039196, 3.019317, 6.109711], [0.030392, 2.992108, 14.268947], [0.046484, 3.034778, 22.451573], [1.281586, 1.705936, 23.857889], [1.046604, 1.887783, 31.777208], [0.966404, 1.935461, 39.718832], [4.120477, 1.216583, 24.929039], [3.937104, 1.112937, 32.834536], [3.834877, 1.068033, 40.595314], [3.93348, 0.96381, 0.185221], [2.047583, 4.882323, 24.004616], [1.820636, 4.778283, 31.777208], [1.751484, 4.751885, 39.6201], [4.749402, 4.043259, 24.96487], [4.711136, 4.003437, 32.834536], [4.62874, 4.061359, 40.832093], [4.835672, 3.880844, 0.167601], [0.838491, 0.456569, 26.40261], [0.793277, 0.467419, 34.277708], [0.814962, 0.482959, 42.123084], [2.068042, 3.366388, 26.382126], [2.073963, 3.357919, 34.277708], [2.103558, 3.362288, 42.166167], [1.016137, 1.89892, 28.862093], [1.046604, 1.887783, 36.778208], [1.18775, 1.848887, 44.724252], [3.956312, 1.135231, 27.783247], [3.937104, 1.112937, 35.720881], [4.100253, 1.193503, 43.451546], [1.77564, 4.744045, 28.953822], [1.820636, 4.778283, 36.778208], [2.013995, 4.881054, 44.525073], [4.682843, 4.019508, 27.821602], [4.711136, 4.003437, 35.720881], [4.924965, 3.928501, 43.766549], [5.08726, 5.804876, 22.345361], [4.954049, 5.426149, 30.333445], [4.964463, 5.423801, 38.221381], [5.050058, 5.512135, 46.078278], [3.675255, 2.528709, 30.324778], [3.683777, 2.533301, 38.221381], [3.682463, 2.55873, 46.060332], [5.872718, -0.008943, 24.410093], [5.76937, 0.05511, 32.305872], [5.735618, 0.063795, 40.184941], [2.915542, 2.963082, 24.434629], [2.87887, 2.94561, 32.305872], [2.857642, 2.956708, 40.183049], [2.92468, 2.952259, -0.036436], [5.774294, 0.041024, 28.354783], [5.76937, 0.05511, 36.249544], [5.854355, 0.069232, 44.102202], [2.861921, 2.95385, 28.353893], [2.87887, 2.94561, 36.249544], [2.95264, 2.96468, 44.100846], [2.985011, 5.532101, 26.293164], [2.929949, 5.511939, 34.277708], [2.929687, 5.539916, 42.155521], [5.693563, 2.583308, 26.439606], [5.718291, 2.621439, 34.277708], [5.744195, 2.630353, 42.151022], [2.824631, 0.419427, 22.41262], [2.8264, 0.370705, 30.339225], [2.827791, 0.379281, 38.221381], [2.810425, 0.428762, 46.129642], [0.043818, 3.275633, 30.331228], [0.039449, 3.269781, 38.221381], [0.031522, 3.262324, 46.068548]]}}, "run_times": ["r²SCAN relaxation of a strained layer in the DFT code, 4 runs (20 atoms): 56 to 89 s each on 16 vCPUs (AMD EPYC, Intel Xeon).", "r²SCAN bands and permittivity of a strained layer in the DFT code, 2 runs (20 atoms): 89 to 533 s each on 16 vCPUs (Intel Xeon).", "r²SCAN, HSE06, dielectric-dependent hybrid and spin–orbit levels of a strained layer in the DFT code, 2 runs (20 atoms): 170 to 233 s each on 16 vCPUs (AMD EPYC, Intel Xeon).", "r²SCAN relaxation of the superlattice (120 atoms): 290 s on 16 vCPUs (AMD EPYC)."]}